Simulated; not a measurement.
{"formula": "WMoFeB2", "space_group": "Imm2", "property": "orbital make-up of the electronic states", "method": {"name": "r²SCAN, with Löwdin's projections of the states", "program": "our DFT code", "known_error": "In our tests on 61 crystals, our DFT code and VASP agreed within 0.05 eV on a centre and 1 point on a share nine times in ten, but another choice of orbitals often changes a share by 10 to 60% of itself, and typically moves a centre by 0.1 eV, or by 0.3 for an early metal's d and 0.7 for a metal's p."}, "notes": ["Our DFT code projects the states on free atoms' orbitals, made orthogonal by Löwdin's method, and our own script averages over energy, so counts and shares are approximate.", "A shell's centre is the mean energy of the middle 80% of its filled states, over all its element's atoms, and its marks are the means around their 10% and 90% points. Its count includes its share of the bonds, so a formally empty shell has one too.", "Energies are from the Fermi level, and states are counted down to −12 eV, or −17 for W 5d, Mo 4d and B 2p. A shell may have gaps between its marks, so its centre is a mean and needn't be a level. Weight in a distant band can pull a mark far out, and the centre too.", "Densities of states are of both spins, and are converged to about 5%, except beside narrow peaks and in dips. Those at the Fermi level are averaged over about 0.1 eV, so beside a steep edge they take in its tail.", "The rest of the states lies in shells that aren't named, such as most elements' outer s, or in no orbital, as between the atoms. Most metals' empty p shells aren't projected on, so their neighbours' counts and shares take in part of that weight.", "These states are calculated without spin–orbit coupling, which would split W 5d.", "The remaining notes are on the crystal's structure and ground state.", "r²SCAN puts the magnetic metals Cr, Fe and Co too low in energy beside many of their compounds, so one that has been made can seem unstable, most of all where that element is among its competing phases.", "r²SCAN can give a metal moments that are too large, or that the real one lacks, and can choose the wrong order."], "caution": "The crystal's structure or ground state is in some doubt; see the notes after the results.", "values": {"filled_shells": {"W 5d": {"electrons_per_atom": 4.9, "centre_eV": -3.69, "lower_mark_eV": -7.5, "upper_mark_eV": -0.9}, "Mo 4d": {"electrons_per_atom": 5.2, "centre_eV": -3.52, "lower_mark_eV": -7.3, "upper_mark_eV": -0.8}, "Fe 3d": {"electrons_per_atom": 6.8, "centre_eV": -2.77, "lower_mark_eV": -5.3, "upper_mark_eV": -0.6}, "B 2p": {"electrons_per_atom": 2.6, "centre_eV": -4.96, "lower_mark_eV": -8.5, "upper_mark_eV": -2.2}}, "states_at_the_fermi_level_per_eV_per_atom": 0.39, "mean_states_per_eV_per_atom_in_ranges_from_the_fermi_level": {"−1.5 to 0 eV": 0.5, "−0.3 to 0 eV": 0.5, "0 to 0.3 eV": 0.37, "0 to 1.5 eV": 0.51}, "shares_at_the_fermi_level_percent": {"Fe 3d": 39, "Mo 4d": 27, "W 5d": 22, "B 2p": 7, "the rest": 4}, "states_at_the_fermi_level_per_eV_per_atom_of_its_element": {"W 5d": 0.44, "Mo 4d": 0.53, "Fe 3d": 0.77, "B 2p": 0.071}}, "structure": {"cell": {"a": 3.12, "b": 4.643, "c": 7.141}, "sites": [["W", "2a", 0, 0, 0], ["Mo", "2a", 0, 0, 0.4066], ["Fe", "2b", 0, 0.5, 0.204], ["B", "4d", 0, 0.3035, 0.7036]], "relaxed_in": "r²SCAN", "starting_structure": "a calculated one from the Open Quantum Materials Database"}, "ground_state": {"method": "r²SCAN", "program": "our DFT code", "energy_above_hull_meV_per_atom": 26, "magnetic_order": "antiferromagnetic"}, "notes_on_the_results": {"notes": ["Within 1.5 eV of the Fermi level the density of states, per eV and atom and averaged over about 0.1 eV, is highest (0.80) at +1.10 eV. Within 1.5 eV of the Fermi level it is lowest (0.34) at +0.50 eV.", "The remaining notes are on the crystal's structure and ground state.", "In its magnetic order, a distortion strains the crystal by up to 0.3% and shifts atoms by up to 0.01 Å, which is averaged out in the structure that is given."]}, "run_times": {"this_property": ["Our DFT code, r²SCAN single point with density of states (10 atoms, 12×12×12 k-mesh, 23×23×23 k-mesh for the density of states, spin-polarised): 9.8 min on 16 vCPUs (AMD EPYC)."]}}